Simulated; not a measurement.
{"formula": "C9H9NO3S", "space_group": "P-1", "property": "refractive index and optical absorption", "method": {"name": "r²SCAN+rVV10 by independent particles, moved to HSE06's gap, without excitons, local fields, phonons or spin–orbit coupling", "program": "dft", "known_error": "In our tests on three crystals of molecules or rare-gas atoms the refractive index was 6 to 9% too high, partly because their relaxed cells are denser than the measured ones."}, "notes": ["Local fields, which are strong in a molecule or a molecular ion, would lower the index most along its bonds, and can halve the birefringence, though they hardly changed a carbonate's.", "The onsets rest on HSE06's gap, which is too narrow in such crystals, and leave out excitons, which lower a real edge and so take back much of that error, or reverse it. In our two tests, that gap lay 0.3 and 0.4 eV above the measured edge of absorption.", "Coordinates of k are in the reciprocal axes of the conventional cell.", "The remaining notes are on the crystal's structure and ground state.", "In a crystal of molecules, the gap in r²SCAN+rVV10 was typically 35 to 45% narrower than by G₀W₀ in our tests."], "structure": {"cell": {"a": 7.27, "b": 8.4, "c": 8.632, "alpha": 67.74, "beta": 69.79, "gamma": 65.26}, "sites": [["C", "2i", 0.1704, 0.2425, 0.4262], ["C", "2i", 0.1951, 0.9964, 0.1126], ["C", "2i", 0.201, 0.4162, 0.2937], ["C", "2i", 0.2374, 0.4303, 0.1115], ["C", "2i", 0.2455, 0.2906, 0.0534], ["C", "2i", 0.2638, 0.5908, 0.9905], ["C", "2i", 0.2758, 0.3181, 0.8773], ["C", "2i", 0.2937, 0.6174, 0.8171], ["C", "2i", 0.2996, 0.4796, 0.7611], ["H", "2i", 0.0066, 0.2538, 0.4604], ["H", "2i", 0.0602, 0.0666, 0.0548], ["H", "2i", 0.1678, 0.8844, 0.2234], ["H", "2i", 0.2214, 0.2173, 0.5407], ["H", "2i", 0.2623, 0.6931, 0.0388], ["H", "2i", 0.2828, 0.2125, 0.8308], ["H", "2i", 0.3313, 0.9422, 0.0185], ["H", "2i", 0.3144, 0.7422, 0.7257], ["H", "2i", 0.3242, 0.4973, 0.625], ["O", "2i", 0.1901, 0.5383, 0.3436], ["O", "2i", 0.2522, 0.8943, 0.4528], ["O", "2i", 0.4697, 0.9682, 0.6993], ["N", "2i", 0.221, 0.1269, 0.1698], ["S", "2i", 0.3127, 0.0509, 0.3458]], "relaxed_in": "r²SCAN+rVV10", "starting_structure": "a measured one from the Crystallography Open Database"}, "values": {"refractive_index_at_long_wavelengths": 1.78, "electronic_permittivity": 3.18, "refractive_index_at_589_nm": 1.84, "refractive_index_at_589_nm_by_polarisation": {"nearly perpendicular to the bc plane": 1.58, "at 52° from b": 1.94, "at 30° from c": 1.99}, "birefringence_at_long_wavelengths": 0.336, "birefringence_at_589_nm": 0.409, "abbe_number": 16, "onset_of_direct_absorption_at_1_per_μm_eV": 3.45, "onset_above_band_gap_eV": 0.02, "onset_of_direct_absorption_at_10_per_μm_eV": 3.47, "direct_absorption_at_589_nm_per_μm": 0, "efficiency_of_an_ideal_solar_cell_0.5_μm_thick_by_direct_absorption_percent": 1.5}, "ground_state": {"method": "r²SCAN+rVV10", "program": "dft", "energy_above_hull_meV_per_atom": 250, "magnetic_order": "none"}, "notes_on_the_results": {"notes": ["Every transition is moved up by 0.80 eV, which makes the least direct gap 3.45 eV, as in HSE06. That is also its band gap, to within 0.02 eV.", "The transition across r²SCAN+rVV10's least direct gap, at a point near k = (0.51, 0.3, 0.03), is weak: its Kane energy 2|p|²/m is 0.41 eV, as a mean over polarisations. The first transition at that point whose mean Kane energy is 1 eV or more lies 1.56 eV higher. But absorption is strong just above that gap, so the transition across the least direct gap doesn't describe the edge.", "Some polarisation reaches 1 per μm at 3.45 eV, and at 4.10 eV all of them do, a spread of 0.65 eV. The first polarisation lies at 19° from b and the last at 35° from a, 83° apart.", "Up to 10 eV, the mean ε₂, smoothed by 0.1 eV, has 7 peaks, of which the lowest in energy and the most prominent are 1.4 at 3.6 eV, 2.5 at 4.9 eV, 2.2 at 5.8 eV and 2.0 at 6.5 eV.", "The remaining notes are on the crystal's structure and ground state.", "Its volume ends 6% smaller than in the measured structure from which it began. The calculation leaves out thermal and zero-point expansion."]}, "run_times": {"this_property": ["HSE06 single point with band energies (46 atoms, 24 k-points, bands at 5 k-points): 26 s on 32 vCPUs (Intel Xeon).", "r²SCAN+rVV10 single point with independent-particle optics (46 atoms, 48 k-points, 182 bands, k·p interpolation between the k-points): 27 s on 16 vCPUs (AMD EPYC).", "r²SCAN+rVV10 single point with independent-particle optics (46 atoms, 48 k-points, 1 k-point for the optics, 64 empty bands): 18 s on 16 vCPUs (AMD EPYC).", "Together these used 26 vCPU-minutes."]}}